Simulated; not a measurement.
{"formula": "Ba2CaTeO6", "space_group": "Fm-3m", "property": "point defect", "of": {"defect": "O vacancy"}, "method": {"name": "DD-RSH-CAM supercell at one k-point, with the atoms held where r²SCAN left them after a search in PBEsol, and corrected for its size", "program": "VASP 6.6.1, with our DFT code for the band gap and the permittivities, and pydefect 0.10.1 for the correction", "known_error": "Seven anion vacancies' levels were 0.2 eV from measured ones on average."}, "notes": ["Charges from +2 to 0 were calculated, in a supercell of 60 atoms whose images lie 10.3 Å apart. There, at one mean-value k-point, away from Γ, VASP relaxed seven defect structures with PBEsol, and then, with r²SCAN, the best at each charge that the defect held. A relaxation stops, often at its first step in the second functional, once it is predicted to gain under 4 meV more in the first or 8 meV in the second, and that gain is counted. One that runs out of steps may have up to 50 meV left. The size correction (after Kumagai and Oba) uses a static permittivity of 17.1.", "VASP then ran DD-RSH-CAM on three of the defect's structures and on the perfect cell, with the atoms held. Those are the states that were stable in r²SCAN or might become so, and the hybrid hasn't tested any other charge. The valence-band top is the perfect cell's highest level, moved by r²SCAN's step from its k-point to the true top, and the gap of 6.9 eV is DD-RSH-CAM's by our DFT code. These values leave out spin–orbit coupling, which hardly changes the ground state's gap. DD-RSH-CAM's share of exact exchange falls from 100% at short range to 27% at long range, which is the inverse of the crystal's electronic permittivity, and is half way between at 0.3 Å.", "The remaining notes are on the crystal's structure and ground state.", "The gap in r²SCAN is typically 20 to 30% too narrow, by our tests."], "caution": "Some of these results are doubtful; see the notes after them.", "structure": {"cell": {"a": 8.409}, "sites": [["Ba", "8c", 0.25, 0.25, 0.25], ["Ca", "4a", 0, 0, 0], ["Te", "4b", 0.5, 0.5, 0.5], ["O", "24e", 0.2705, 0, 0]], "relaxed_in": "r²SCAN", "starting_structure": "a calculated one from the Materials Project"}, "values": {"host_band_gap_eV": 6.89, "stable_charges": [2, 1, 0], "further_charges_may_be_stable": true, "transition_levels": [{"charges": "+2/+1", "above_valence_band_eV": 3.34, "below_conduction_band_eV": 3.55}, {"charges": "+1/0", "above_valence_band_eV": 3.51, "below_conduction_band_eV": 3.38}]}, "ground_state": {"method": "r²SCAN", "program": "our DFT code", "energy_above_hull_meV_per_atom": 0, "magnetic_order": "none"}, "notes_on_the_results": {"notes": ["As the Fermi level rises through the gap, the defect's charge goes from +2 to +1, then 0. (+2/+1) lies 3.34 eV above the valence-band top and 3.55 eV below the conduction-band bottom. (+1/0) lies 3.51 eV above the valence-band top and 3.38 eV below the conduction-band bottom. No negative state was found to be stable in the gap.", "Counting from the valence-band top, the study from r²SCAN's energies, in HSE06's gap of 5.2 eV, has (+2/+1) at 2.13 eV; (+1/0) at 2.36 eV. That puts (+2/+1) 3.09 eV and (+1/0) 2.86 eV below HSE06's conduction-band bottom.", "At a charge of +2, its nearest Te (at first 1.93 Å away) moves about 0.1 Å outwards, and its nearest Ca (at first 2.27 Å away) moves about 0.1 Å outwards. At a charge of +1, with one unpaired electron and 94% of the atoms' spin on one Te and four O, its nearest Te (at first 1.93 Å away) moves by under 0.05 Å on average, and its nearest Ca (at first 2.27 Å away) moves about 0.1 Å outwards. At a charge of 0, its nearest Te (at first 1.93 Å away) moves about 0.15 Å inwards, and its nearest Ca (at first 2.27 Å away) moves about 0.1 Å outwards.", "At a charge of 0, DD-RSH-CAM leaves a force of 1.3 eV/Å, net of any in the perfect cell, on an atom, so that state might gain up to some tenths of an eV by relaxing.", "No run was made at a negative charge, since the search stops where PBEsol shows no level of the defect's own for more electrons, so such a state isn't ruled out.", "The charge +1 is stable by only 0.08 eV, which is within this method's error, so it may not be stable at all. In our tests on nine oxides of Zn, Cd or main-group metals, DD-RSH-CAM's gap was always wider than the measured one, by 0.7 eV on average. So this gap may be too wide, and levels may lie nearer one edge or both than is given."]}, "run_times": {"this_property": ["Our DFT code, r²SCAN DFPT permittivity and Born charges with their ground state (10 atoms, 4×4×4 k-mesh, further k-points of its own for the field's response): 14 s on 4 vCPUs (Intel Xeon 6975P-C).", "Our DFT code, RPA@r²SCAN dielectric matrix at one q-point with its ground state (10 atoms, 4 k-points, 1,334 empty bands, 150 eV screening cutoff): 6 s on 16 vCPUs (AMD EPYC).", "Our DFT code, DD-RSH-CAM single point (10 atoms, 4×4×4 k-mesh): 17 s on 16 vCPUs (Intel Xeon).", "Our DFT code, DD-RSH-CAM's screened stand-in single point with band energies (10 atoms, 4×4×4 k-mesh, bands at 1 k-point): 13 s on 16 vCPUs (AMD EPYC).", "Our DFT code, HSE06 single point with band energies (10 atoms, 4×4×4 k-mesh, bands at 1 k-point): 30 s on 16 vCPUs (AMD EPYC).", "Our DFT code, r²SCAN single point with band energies (10 atoms, 5×5×5 k-mesh, bands at 4 k-points): 4 s on 4 vCPUs (AMD EPYC).", "Our DFT code, r²SCAN DFPT Γ-point phonons, permittivity and Born charges with their ground state (10 atoms, 4×4×4 k-mesh, further k-points of its own for the field's response): 63 s on 4 vCPUs (Intel Xeon Platinum 8488C).", "pydefect, finite-size charge corrections, 8 runs: 2 s each on 4 vCPUs, summing to 16 s.", "Its runs, timed or not, include those on the perfect crystal, and the semilocal search for the defect's structures."]}}